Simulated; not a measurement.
{"formula": "K2Y2TeS6", "space_group": "C2/m", "property": "Bader charges", "method": {"name": "r²SCAN+rVV10, with Bader's analysis of the density", "program": "our DFT code", "known_error": "In our tests on over 100 crystals, our DFT code's and VASP's mean charges of an element differed by 0.01 e in the median, and by about 0.3 e at most, in perchlorates, where our DFT code's match a calculation with all the electrons."}, "notes": ["A Bader charge is not an oxidation state: in a salt it's usually smaller, and in an alloy it also counts how the atoms share the space.", "Our own script averages the atoms' charges, and gives any maximum of the density on a bond between two like atoms of a non-metal or metalloid to those atoms.", "The values leave out spin–orbit coupling.", "The remaining notes are on the crystal's structure and ground state.", "The gap in r²SCAN+rVV10 is typically 20 to 30% too narrow, by our tests.", "With spin–orbit coupling a gap in r²SCAN+rVV10 is usually too narrow, so it needn't be nearer the real one than the gap without."], "values": {"mean_charges_e": {"K": 0.82, "Y": 2.02, "Te": 1.32, "S": -1.17}, "mean_basin_volumes_Å3": {"K": 21.8, "Y": 14.5, "Te": 19.4, "S": 33.5}}, "structure": {"cell": {"a": 6.867, "b": 11.824, "c": 7.754, "beta": 107.17}, "sites": [["K", "4g", 0, 0.168, 0], ["Y", "4h", 0, 0.3337, 0.5], ["Te", "2c", 0, 0, 0.5], ["S", "4i", 0.257, 0, 0.3002], ["S", "8j", 0.2293, 0.1629, 0.6995]], "relaxed_in": "r²SCAN+rVV10", "starting_structure": "a calculated one from the Alexandria database"}, "ground_state": {"method": "r²SCAN+rVV10", "program": "our DFT code", "energy_above_hull_meV_per_atom": 29, "magnetic_order": "none"}, "notes_on_the_results": {"notes": ["The basins leave out 3% of the cell, where the density is under 0.001 electrons per bohr³."]}, "run_times": {"this_property": ["Our DFT code, r²SCAN+rVV10 single point with Bader charges (11 atoms, 160 k-points): 11 s on 16 vCPUs (Intel Xeon)."]}}